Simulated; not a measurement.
{"formula": "Mg2Ge", "space_group": "Fm-3m", "property": "point defect", "of": {"defect": "Pm on Mg's site"}, "method": {"name": "r²SCAN supercell at one k-point, searched from several starting structures in PBEsol, corrected for its size, and set against HSE06's band edges, with the 4f electrons of Pm held in the core, as many as Pm³⁺ has", "program": "VASP 6.6.1, with our DFT code for the band edges and the permittivity, and pydefect 0.10.1 for the correction", "known_error": "This sort of defect wasn't checked systematically, but donors' levels deeper than 0.1 eV were 0.4 eV from measured ones on average, and anion vacancies' 0.6 eV; any level at which the 4f shell of Pm gains or loses an electron is missing, and so is any charge that needs one; formation energies were 0.5 eV off for Schottky and Frenkel pairs, nearly all in halides, and a like calculation of neutral oxygen vacancies was 0.8 eV off."}, "notes": ["Charges from +1 to −1 were calculated, in a supercell of 48 atoms whose images lie 11.0 Å apart. There, at one mean-value k-point, away from Γ, VASP relaxed nine defect structures with PBEsol, and then, with r²SCAN, the best at each charge that the defect held. A relaxation stops, often at its first step in the second functional, once it is predicted to gain under 4 meV more in the first or 8 meV in the second, and that gain is counted. One that runs out of steps may have up to 50 meV left. The size correction (after Kumagai and Oba) uses a static permittivity of 19.6.", "Aligned by the mean electrostatic potential, HSE06's valence-band top lies 0.14 eV below r²SCAN's, and its conduction-band bottom 0.05 eV below r²SCAN's, whose gap is 0.42 eV with the supercell's settings. Unless it is said below, a deep level stays put while those edges move, so its depth changes by that edge's shift.", "Only the nearest neighbours are listed, so longer bonds may be left out."], "caution": "Some of these results are doubtful; see the notes after them.", "values": {"host_band_gap_eV": 0.51, "stable_charges": [1, 0], "transition_levels": [{"charges": "+1/0", "above_valence_band_eV": 0.5, "below_conduction_band_eV": 0.01, "kind": "shallow donor"}], "formation_energy_with_fermi_level_at_valence_band_top_eV": {"+1": 0.8, "0": 1.3}, "formation_energy_with_fermi_level_in_mid_gap_eV": 1.06, "growth_for_these_energies": {"favours_the_defect": "most", "chemical_potentials_from_elements_at_0_K_eV": {"Pm": -1.33, "Mg": -0.15}, "in_equilibrium_with": ["solid PmMgGe from Alexandria"]}}, "structure": {"cell": {"a": 6.367}, "sites": [["Mg", "8c", 0.25, 0.25, 0.25], ["Ge", "4a", 0, 0, 0]], "relaxed_in": "r²SCAN", "starting_structure": "a measured one from the Crystallography Open Database"}, "ground_state": {"method": "r²SCAN", "program": "our DFT code", "energy_above_hull_meV_per_atom": 0, "magnetic_order": "none"}, "notes_on_the_results": {"notes": ["The level (+1/0) is shallow: no deeper state of its electron was found by a search that began in PBEsol, and a hydrogen-like model with a calculated band mass of 0.26 free-electron masses binds it by under 0.01 eV.", "At a charge of +1, it has 4 Ge at 2.85 Å and 6 Mg at 3.29 Å, where Mg had 4 Ge at 2.76 Å and 6 Mg at 3.18 Å.", "The 4f electrons of Pm are held in the core, so any band edge, level or trapping that they would bring is left out. At a charge of −1 the extra electrons spread widely from each of the search's usual starting structures that settled in PBEsol, whose conduction band lies too low. So four distorted starting structures were relaxed again at a k-point where that band lies 0.61 eV higher. None gave a settled structure with those electrons localised in the gap. A DX centre isn't ruled out.", "With the Fermi level at the valence-band top, the formation energy is 2.18 eV at a charge of −1. By these runs that charge is never stable, and in a larger cell the defect may not keep it.", "The remaining notes are on the crystal's structure and ground state.", "In r²SCAN, a gap as narrow as this crystal's is often half the real one, or less."]}, "run_times": {"this_property": ["Our DFT code, r²SCAN single point (3 atoms, 5×5×5 k-mesh): 3 s on 4 vCPUs (Intel Xeon).", "Our DFT code, HSE06 single point with band energies (3 atoms, 6×6×6 k-mesh, bands at 1 k-point): 9 s on 16 vCPUs (Intel Xeon).", "Our DFT code, r²SCAN single point with band energies (3 atoms, 7×7×7 k-mesh, bands at 4 k-points): 4 s on 4 vCPUs (Intel Xeon).", "Our DFT code, r²SCAN DFPT Γ-point phonons, permittivity and Born charges with their ground state (3 atoms, 6×6×6 k-mesh, 9×9×9 k-mesh for the density and further k-points of its own for the field's response): 27 s on 4 vCPUs (Intel Xeon).", "pydefect, finite-size charge corrections, 9 runs: 1 to 2 s each on 4 vCPUs (AMD EPYC), summing to 17 s.", "Its runs, timed or not, include those on the perfect crystal, and any on an element, but not those behind its hull of competing phases."]}}